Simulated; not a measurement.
{"formula": "NaGeO(PO4)", "space_group": "C2/c", "property": "effective masses", "method": {"name": "r²SCAN without spin–orbit coupling or phonons, as the bare bands' conductivity masses, averaged over each edge's carriers at 300 K", "program": "The DFT code and BoltzTraP2 26.3.1", "known_error": "We have no test on bands as narrow as its holes', whose masses depend strongly on the functional, and whose real carriers often hop as small polarons, while in our tests the electrons' masses of 12 semiconductors were 8% off HSE06's."}, "notes": ["A carrier's mass is the harmonic mean over directions.", "The distance to the next band is the least at one k-point, among the states within 0.1 eV of the edge.", "Coordinates of k are in the reciprocal axes of the conventional cell.", "The remaining notes are on the crystal's structure and ground state.", "The gap in r²SCAN is typically 20 to 30% too narrow, by our tests."], "values": {"electron_mass_mₑ": 0.57, "electron_masses_by_direction_mₑ": {"at 6° from c": 0.48, "along b": 0.59, "at 6° from the normal to the bc plane": 0.68}, "electron_density_of_states_mass_mₑ": 0.56, "effective_density_of_conduction_states_at_300_K_per_cm3": 1.1e+19, "conduction_bottom_at": "Γ", "distance_to_the_next_conduction_band_eV": 2.71, "hole_mass_mₑ": 4.0, "hole_masses_by_direction_mₑ": {"at 12° from a": 1.7, "at 12° from the normal to the ab plane": 7.4, "along b": 40}, "hole_density_of_states_mass_mₑ": 10, "effective_density_of_valence_states_at_300_K_per_cm3": 8e+20, "valence_top_at": "zone-boundary point k = (0.5, 0.5, 0)", "distance_to_the_next_valence_band_eV": 0.12}, "structure": {"cell": {"a": 6.476, "b": 8.408, "c": 6.646, "beta": 114.08}, "sites": [["Na", "4e", 0, 0.3333, 0.25], ["Ge", "4a", 0, 0, 0], ["P", "4e", 0, 0.6825, 0.25], ["O", "4e", 0, 0.0729, 0.25], ["O", "8f", 0.0997, 0.2115, 0.6212], ["O", "8f", 0.1833, 0.4274, 0.9109]], "relaxed_in": "r²SCAN", "starting_structure": "a calculated one from the Alexandria database"}, "ground_state": {"method": "r²SCAN", "program": "dft", "energy_above_hull_meV_per_atom": 0, "magnetic_order": "none"}, "run_times": {"this_property": ["r²SCAN single point with band energies, 5 runs (16 atoms, 63 k-points): from 9 s (bands at 93 k-points) to 38 s (bands at 257 k-points) on 16 vCPUs (Intel Xeon), summing to 1.7 min.", "BoltzTraP2, band interpolation and Boltzmann transport (16 atoms, 5 bands, 599 irreducible k-points): 8 s on 4 vCPUs (AMD EPYC).", "Together these used 28 vCPU-minutes."]}}